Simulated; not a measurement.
{"formula": "Mg4Ta2O9", "space_group": "P-3c1", "property": "electronic permittivity and Born charges", "method": {"name": "HSE06 perturbation theory, with the ions held, on the structure from r²SCAN", "program": "dft", "known_error": "In our tests of HSE06 on 19 crystals without moments, the electronic permittivity was typically 2% from the measured one, and at worst 35% too low."}, "notes": ["The indices and the reflectance, at normal incidence, hold well below the gap and above the vibrations, and the polarisability is by Clausius and Mossotti's relation. A single permittivity is a mean over directions, and the single index and the reflectance follow from the mean electronic permittivity. The principal indices are listed lowest first, and the birefringence is their spread.", "Tensors have x along a and y in the plane of a and b, and a Born tensor is that of the atom at its site's listed position, with a row for each direction of the field. An element's sites are numbered in the structure's order.", "The structure's stability wasn't tested in HSE06.", "The values leave out spin–orbit coupling.", "The remaining notes are on the crystal's structure and ground state.", "In a wide-gap oxide of Ti, V, Nb, Ta, Mo or W, the gap in r²SCAN is typically 0 to 15% below the measured edge of absorption, by our tests."], "structure": {"cell": {"a": 5.155, "c": 14.029}, "sites": [["Mg", "4d", "1/3", "2/3", 0.0162], ["Mg", "4d", "1/3", "2/3", 0.3094], ["Ta", "4c", 0, 0, 0.1427], ["O", "6f", 0.2885, 0, 0.25], ["O", "12g", 0.0287, 0.3467, 0.9153]], "relaxed_in": "r²SCAN", "starting_structure": "a measured one from the Crystallography Open Database"}, "values": {"electronic_permittivity": 3.47, "refractive_index": 1.86, "principal_refractive_indices": [1.85, 1.87, 1.87], "birefringence": 0.02, "reflectance_below_the_gap": 0.091, "electronic_polarisability_Å3_per_formula_unit": 17.4, "electronic_permittivity_tensor": [[3.5, 0, 0], [0, 3.5, 0], [0, 0, 3.42]], "born_charges_e": [{"site": "Mg1", "mean": 2.45, "tensor": [[2.35, 0.04, 0], [-0.04, 2.35, 0], [0, 0, 2.65]]}, {"site": "Mg2", "mean": 2.09, "tensor": [[2.33, -0.03, 0], [0.03, 2.33, 0], [0, 0, 1.62]]}, {"site": "Ta", "mean": 5.21, "tensor": [[5.2, 0.07, 0], [-0.07, 5.2, 0], [0, 0, 5.22]]}, {"site": "O1", "mean": -2.14, "tensor": [[-2.64, 0, 0], [0, -1.42, 0.14], [0, 0.17, -2.36]]}, {"site": "O2", "mean": -2.18, "tensor": [[-1.68, 0.64, 0.38], [0.61, -2.88, -0.64], [0.49, -0.74, -1.98]]}]}, "ground_state": {"method": "r²SCAN", "program": "dft", "energy_above_hull_meV_per_atom": 0, "magnetic_order": "none"}, "run_times": {"this_property": ["HSE06 single point (30 atoms, 9 k-points): 24 s on 16 vCPUs (AMD EPYC).", "HSE06 DFPT permittivity and Born charges with their ground state, 2 runs (30 atoms): 2.7 min (9 k-points) and 6.1 min (36 k-points) on 16 vCPUs (AMD EPYC).", "r²SCAN DFPT permittivity and Born charges with their ground state, 2 runs (30 atoms): 19 s (9 k-points) and 1.7 min (36 k-points, 36-point k-mesh for the field's response in a reduced basis) on 16 vCPUs (AMD EPYC).", "Together these used 3.0 vCPU-hours."]}}